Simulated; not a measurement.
{"formula": "La2Pt4AuSb3", "space_group": "P-4m2", "property": "plasma frequency and Fermi velocity", "method": {"name": "r²SCAN", "program": "The DFT code and BoltzTraP2 26.3.1", "known_error": "In our tests on 28 metals, its plasma frequencies missed the measured ones by 13% in the median and were mostly too high, most of all in the magnets Fe and FeSn, at 1.7 and 2.6 times the measured."}, "notes": ["BoltzTraP2 interpolated the bands from 228 irreducible k-points. The sums over the Fermi surface are at 300 K, without spin–orbit coupling. The plasma frequency is Drude's, unscreened. All electrons are taken to have one mean free path λ, which isn't calculated. Correlations that make electrons heavier are left out."], "structure": {"cell": {"a": 4.64, "c": 10.428}, "sites": [["La", "2g", 0, 0.5, 0.247], ["Pt", "1a", 0, 0, 0], ["Pt", "1b", 0.5, 0.5, 0], ["Pt", "2g", 0, 0.5, 0.6269], ["Au", "1c", 0.5, 0.5, 0.5], ["Sb", "1d", 0, 0, 0.5], ["Sb", "2g", 0, 0.5, 0.8723]], "relaxed_in": "r²SCAN", "starting_structure": "a calculated one from the Alexandria database"}, "values": {"plasma_frequency_eV": 3.6, "rms_fermi_velocity_1e5_m_per_s": 5.3, "resistivity_times_mean_free_path_1e-16_ohm_m2": 21.8, "lowest_plasma_frequency_eV": 1.96, "highest_plasma_frequency_eV": 4.19, "resistivity_times_mean_free_path_along_best_axis_1e-16_ohm_m2": 16.5, "resistivity_times_mean_free_path_along_worst_axis_1e-16_ohm_m2": 60.2}, "ground_state": {"method": "r²SCAN", "program": "dft", "energy_above_hull_meV_per_atom": 29, "magnetic_order": "none"}, "notes_on_the_results": {"notes": ["The plasma frequency is 4.19 eV in the ab plane and 1.96 along c, with a root mean square of 3.60. On their own k-mesh, these sums have 0.40 states per eV and atom at the Fermi level.", "The resistivity times λ is 16.5 × 10⁻¹⁶ Ω m² in the ab plane and 60.2 along c, with a harmonic mean of 21.8."]}, "run_times": {"this_property": ["r²SCAN single point with band energies (10 atoms, 196 k-points, bands at 40 k-points): 36 s on 4 vCPUs (AMD EPYC).", "r²SCAN single point with band energies, 4 runs (10 atoms, 196 k-points): from 15 s (bands at 105 k-points) to 44 s (bands at 320 k-points) on 16 vCPUs (AMD EPYC), summing to 2.0 min.", "BoltzTraP2, band interpolation and Boltzmann transport, 3 runs (10 atoms, 6 bands): from 3 s (40 irreducible k-points) to 4 s (228 irreducible k-points) on 4 vCPUs (AMD EPYC), summing to 10 s.", "Together these used 35 vCPU-minutes."]}}